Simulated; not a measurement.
{"material": "amorphous SiO₂/largely crystalline HfO₂ with an oxide layer of 50% Ac and 50% Tl, at 3.6×10¹⁴ cations/cm²", "family": "thinner and thicker dipole layers between amorphous silica and largely crystalline hafnia", "design": {"dopant": "Ac", "codopant": "Tl", "share": 50, "cations": 4}, "added_cations_1e14_per_cm2": {"Ac": 1.81, "Tl": 1.81}, "method": "Learned potentials made this structure. NEP89 quenched the two films, and PET-MAD relaxed them, and then, with every mass set to 25 u, melted the middle of the stack at 5000 K, held it at 3200 K for 4.5 ps, cooled it to 1400 K in 9 ps and then to 100 K, and relaxed it. r²SCAN at 500 eV (PAW, Γ point, dipole correction) then relaxed it for up to 12 steps, towards 0.12 eV/Å. Atoms tagged 0 stayed where the potentials put them, and those tagged 2 moved as one body. The undoped stacks' and crystalline oxides' values were calculated beforehand in the DFT code, with the same PAW files. A threshold shift is the vacuum step of a blank, which is the same stack with a layer of HfO₂, less this stack's. The blank's layer has as many cations as this one. What HSE06 adds to the blank is taken from a blank with eight. No cell was tested for whether bonds still join the silica to the hafnia.", "check_against_measurements": "At this dose the method failed its check. With La, Al and Y, mean shifts from the blank were 0.165 V off, where predicting no shift gives 0.166, though the three came out in the measured order. From the stack with no layer, which wasn't the check's zero, they were 0.05 V off. The measured values were interpolated or scaled from other doses, and the other elements and quantities are unchecked at this one. No measured shift was compared for Ac. No measured shift was compared for Tl.", "limits": "There is no silicon channel, gate metal or fixed charge, and the layer was put at the interface by hand. The potentials have no explicit long-range electrostatics. PET-MAD's energies favour large dipoles more than r²SCAN's do, so it probably exaggerates differences between layers. The slab's free faces can set its gap. The melt's height is fixed by an assumed volume for each oxide, which the added thickness mostly repeats.", "note": "This is one small glass. Its step scatters from glass to glass by 0.6 to 1.2 V, depending on the layer, so only the mean of many is a prediction. A state's shares are as the DFT code divides it among the atoms, and another division would give other shares.", "zero_of_the_shifts": "The blank only adds HfO₂ to HfO₂, which should shift nothing, yet its vacuum step lies 0.21 ± 0.05 V from that of the stack with no layer, for an unknown cause. So the zero of these shifts is unsure by about that much, and those from the blank were mostly more negative than the measured ones.", "threshold_shift_of_all_cells_V": {"mean": -0.551, "standard_error": 0.073, "cells": 127, "mean_from_the_stack_with_no_layer": -0.332}, "r2SCAN": {"vacuum_step_hafnia_less_silica_eV": -1.835, "slab_gap_eV": 3.833, "highest_filled_state_shares": {"O": 0.64, "Si": 0.03, "Hf": 0.01, "Ac": 0.01, "Tl": 0.31}, "lowest_empty_state_shares": {"O": 0.39, "Si": 0.0, "Hf": 0.6, "Ac": 0.0, "Tl": 0.01}, "threshold_shift_V": -0.059, "largest_force_left_eV_per_angstrom": 0.168, "dopants": {"Ac": {"effective_coordination_number": 5.63, "oxygen_bond_angstrom": 2.505, "share_of_its_oxygens_on_Si": 0.5, "share_of_its_oxygens_on_Hf": 0.67}, "Tl": {"effective_coordination_number": 5.35, "oxygen_bond_angstrom": 2.845, "share_of_its_oxygens_on_Si": 0.87, "share_of_its_oxygens_on_Hf": 0.53}}, "Si_O_Si_bridges": 42, "oxygens_on_one_Si": 12, "O_O_bonds": 0}, "structure_from_the_learned_potentials": {"cell_angstrom": [10.5, 10.5, 28.0], "elements": "O O O Si O Si O Si O O O Si Si O Si O Si O O Si O O O Si Si O O O Si Si O Si O Si O Si O Si O Si O O Si O Si O O O O Si O O O O O O O O O O Si O Si O Si O O O O O Si O O O O O Hf O Hf Hf Hf Hf O O O O Hf O O Hf O O Hf O O Hf O O Hf O O O Hf O O O O Hf O Hf Hf O O O Hf O Hf O Hf O Hf O O Hf O O O O O O O O O O Hf Hf O Hf O Hf O O Hf O Ac O O Tl O O Tl Ac", "tags": "00010110010111000001011011011100011010101001101101001010110000110101000111112111221121212222221222112111212122122211121211122221211211212212211211111111", "positions_angstrom": [[5.747, 2.725, 7.611], [1.735, 3.892, 5.642], [0.318, 4.396, 7.789], [6.416, 2.918, 9.096], [6.294, 5.914, 7.471], [5.081, 3.494, 11.962], [1.404, 4.128, 10.27], [0.259, 4.372, 6.161], [9.318, 0.576, 5.38], [5.814, 4.764, 12.752], [5.131, 6.697, 5.375], [9.846, 7.486, 10.708], [0.732, 5.155, 9.194], [3.821, 8.757, 12.822], [8.843, 1.992, 6.041], [10.344, 5.91, 5.758], [7.461, 5.685, 8.573], [9.013, 8.357, 6.02], [1.593, 8.544, 7.744], [6.919, 7.993, 10.398], [6.5, 4.325, 5.42], [5.904, 8.925, 9.51], [0.441, 2.329, 16.852], [5.953, 2.95, 6.022], [1.852, 7.888, 9.19], [5.4, 7.095, 14.149], [3.918, 0.04, 8.607], [0.167, 5.982, 14.587], [0.595, 4.413, 14.385], [4.4, 8.987, 8.917], [9.634, 3.344, 5.551], [9.035, 6.769, 6.222], [1.346, 0.962, 8.413], [2.102, 4.477, 11.731], [6.315, 7.925, 11.888], [6.416, 5.857, 5.842], [0.686, 8.313, 10.228], [2.049, 9.017, 6.262], [7.161, 1.548, 9.484], [10.226, 0.905, 8.444], [6.911, 6.424, 9.894], [4.352, 7.884, 7.714], [3.193, 3.701, 6.37], [1.839, 6.301, 8.89], [6.101, 5.601, 14.166], [0.735, 9.336, 5.404], [3.222, 8.412, 9.892], [2.408, 6.015, 11.943], [9.304, 1.963, 7.61], [8.211, 1.082, 10.64], [8.743, 6.346, 7.795], [9.842, 10.011, 7.717], [3.456, 3.588, 11.974], [4.4, 3.028, 5.457], [8.514, 8.262, 10.189], [3.531, 5.275, 6.851], [5.501, 3.388, 10.372], [5.485, 2.132, 12.765], [7.236, 1.981, 5.706], [2.794, 10.474, 6.369], [9.833, 9.723, 6.117], [7.792, 6.409, 5.267], [5.329, 8.38, 13.091], [8.227, 2.103, 11.91], [3.943, 6.858, 6.477], [9.679, 0.909, 9.969], [7.516, 4.09, 8.89], [10.024, 5.965, 10.002], [2.828, 7.73, 5.664], [3.059, 2.506, 7.492], [2.815, 0.906, 7.722], [7.536, 10.331, 11.442], [5.952, 0.386, 18.19], [8.871, 0.798, 17.52], [6.014, 5.622, 18.228], [3.787, 7.747, 16.855], [0.43, 5.528, 22.303], [5.461, 4.719, 15.356], [9.08, 6.635, 15.785], [1.994, 8.966, 16.968], [2.181, 8.192, 21.198], [7.429, 5.529, 22.303], [9.748, 3.588, 14.765], [6.013, 9.682, 13.888], [7.43, 6.781, 20.719], [3.508, 10.336, 17.378], [9.179, 8.192, 21.201], [2.17, 2.325, 18.935], [7.427, 4.057, 20.915], [5.676, 2.941, 21.205], [0.428, 9.307, 20.915], [9.178, 4.381, 22.73], [7.43, 0.276, 22.309], [7.427, 1.53, 20.727], [3.648, 4.935, 17.782], [0.429, 0.276, 22.309], [5.684, 9.629, 22.73], [2.179, 4.379, 22.732], [2.086, 3.666, 17.232], [3.987, 2.545, 16.951], [7.432, 9.31, 20.912], [7.676, 5.859, 14.546], [7.476, 6.999, 18.519], [7.318, 2.952, 16.947], [5.674, 1.573, 22.681], [5.696, 8.038, 18.982], [2.177, 6.821, 22.67], [0.291, 6.7, 18.559], [5.679, 6.824, 22.672], [3.928, 5.528, 22.301], [6.996, 0.873, 13.077], [3.926, 4.055, 20.912], [9.177, 9.628, 22.733], [9.181, 1.571, 22.681], [0.223, 1.339, 18.58], [0.304, 7.604, 16.755], [5.458, 4.004, 17.171], [2.176, 1.569, 22.683], [8.973, 2.229, 15.987], [5.676, 4.383, 22.727], [4.093, 1.307, 18.538], [1.865, 9.405, 15.086], [0.906, 10.096, 18.178], [2.177, 2.938, 21.208], [0.429, 6.78, 20.717], [3.929, 6.781, 20.717], [2.182, 9.626, 22.728], [8.068, 1.072, 14.717], [9.181, 6.822, 22.675], [7.618, 7.865, 16.663], [2.163, 7.639, 18.93], [0.429, 1.528, 20.726], [0.989, 4.936, 18.204], [5.638, 2.813, 19.049], [9.177, 2.941, 21.206], [4.074, 6.736, 18.528], [3.926, 1.53, 20.725], [5.682, 8.192, 21.198], [9.181, 7.884, 19.156], [3.931, 0.276, 22.308], [3.934, 9.308, 20.914], [9.174, 2.662, 19.187], [7.426, 1.708, 18.624], [0.429, 4.056, 20.915], [1.651, 7.802, 13.187], [0.983, 4.003, 12.849], [9.94, 7.431, 12.287], [8.7, 4.607, 12.096], [8.947, 5.797, 17.546], [1.882, 4.094, 15.305], [2.913, 1.074, 14.191], [5.632, 9.262, 16.405]]}, "structure_after_r2SCAN": {"cell_angstrom": [10.5, 10.5, 28.0], "elements": "O O O Si O Si O Si O O O Si Si O Si O Si O O Si O O O Si Si O O O Si Si O Si O Si O Si O Si O Si O O Si O Si O O O O Si O O O O O O O O O O Si O Si O Si O O O O O Si O O O O O Hf O Hf Hf Hf Hf O O O O Hf O O Hf O O Hf O O Hf O O Hf O O O Hf O O O O Hf O Hf Hf O O O Hf O Hf O Hf O Hf O O Hf O O O O O O O O O O Hf Hf O Hf O Hf O O Hf O Ac O O Tl O O Tl Ac", "tags": "00010110010111000001011011011100011010101001101101001010110000110101000111112111221121212222221222112111212122122211121211122221211211212212211211111111", "positions_angstrom": [[5.747, 2.725, 7.611], [1.735, 3.892, 5.642], [0.318, 4.396, 7.789], [6.436, 2.887, 9.077], [6.294, 5.914, 7.471], [4.986, 3.295, 11.908], [1.302, 4.017, 10.237], [0.259, 4.372, 6.161], [9.318, 0.576, 5.38], [5.634, 4.61, 12.672], [5.131, 6.697, 5.375], [9.771, 7.468, 10.632], [0.712, 5.123, 9.2], [3.87, 8.666, 12.837], [8.843, 1.992, 6.041], [10.344, 5.91, 5.758], [7.461, 5.685, 8.573], [9.013, 8.357, 6.02], [1.593, 8.544, 7.744], [6.914, 7.989, 10.364], [6.5, 4.325, 5.42], [5.865, 8.917, 9.524], [0.489, 1.788, 16.645], [5.953, 2.95, 6.022], [1.829, 7.862, 9.18], [5.446, 6.928, 14.104], [3.918, 0.04, 8.607], [0.263, 5.826, 14.307], [0.638, 4.243, 14.316], [4.372, 8.982, 8.919], [9.634, 3.344, 5.551], [9.035, 6.769, 6.222], [1.346, 0.962, 8.413], [2.008, 4.208, 11.721], [6.355, 7.86, 11.865], [6.416, 5.857, 5.842], [0.652, 8.272, 10.213], [2.049, 9.017, 6.262], [7.191, 1.502, 9.391], [10.226, 0.905, 8.444], [6.901, 6.411, 9.89], [4.352, 7.884, 7.714], [3.193, 3.701, 6.37], [1.835, 6.267, 8.929], [6.032, 5.37, 14.082], [0.735, 9.336, 5.404], [3.188, 8.4, 9.887], [2.315, 5.725, 12.037], [9.304, 1.963, 7.61], [8.195, 1.047, 10.585], [8.743, 6.346, 7.795], [9.842, 10.011, 7.717], [3.36, 3.298, 11.861], [4.4, 3.028, 5.457], [8.488, 8.271, 10.035], [3.531, 5.275, 6.851], [5.479, 3.262, 10.341], [5.449, 1.961, 12.733], [7.236, 1.981, 5.706], [2.794, 10.474, 6.369], [9.833, 9.723, 6.117], [7.792, 6.409, 5.267], [5.38, 8.259, 13.08], [8.131, 2.067, 11.84], [3.943, 6.858, 6.477], [9.693, 0.891, 9.972], [7.516, 4.09, 8.89], [9.991, 5.944, 9.958], [2.828, 7.73, 5.664], [3.059, 2.506, 7.492], [2.815, 0.906, 7.722], [7.539, 10.262, 11.362], [5.942, -0.16, 18.056], [8.84, 0.385, 17.274], [5.956, 4.986, 18.196], [3.72, 7.156, 16.758], [0.388, 4.857, 22.166], [5.452, 4.484, 15.307], [9.12, 5.947, 15.651], [1.935, 8.373, 16.89], [2.139, 7.522, 21.061], [7.387, 4.858, 22.166], [9.728, 3.73, 15.05], [6.084, 9.536, 13.898], [7.388, 6.11, 20.582], [3.465, 9.732, 17.339], [9.137, 7.521, 21.064], [2.142, 1.723, 18.788], [7.385, 3.386, 20.778], [5.634, 2.27, 21.068], [0.386, 8.636, 20.778], [9.136, 3.71, 22.593], [7.388, -0.394, 22.172], [7.385, 0.859, 20.59], [3.61, 4.366, 17.648], [0.387, -0.395, 22.172], [5.642, 8.958, 22.593], [2.137, 3.708, 22.596], [2.081, 3.124, 17.07], [3.967, 1.981, 16.771], [7.39, 8.639, 20.775], [7.639, 5.501, 14.309], [7.468, 6.327, 18.374], [7.264, 2.514, 16.832], [5.632, 0.902, 22.544], [5.676, 7.419, 18.833], [2.135, 6.15, 22.534], [0.253, 6.05, 18.452], [5.637, 6.153, 22.536], [3.886, 4.858, 22.164], [7.006, 0.744, 13.017], [3.884, 3.384, 20.776], [9.135, 8.957, 22.596], [9.138, 0.9, 22.544], [0.214, 0.781, 18.4], [0.301, 6.959, 16.679], [5.4, 3.491, 17.008], [2.134, 0.898, 22.547], [9.023, 1.983, 15.937], [5.634, 3.712, 22.59], [4.058, 0.75, 18.39], [1.79, 8.971, 15.07], [0.794, 9.505, 18.061], [2.135, 2.267, 21.071], [0.387, 6.109, 20.581], [3.887, 6.11, 20.58], [2.139, 8.956, 22.591], [8.302, 1.031, 14.458], [9.139, 6.151, 22.538], [7.626, 7.18, 16.544], [2.12, 7.025, 18.847], [0.387, 0.858, 20.589], [0.962, 4.279, 18.137], [5.59, 2.238, 18.91], [9.135, 2.27, 21.07], [4.036, 6.148, 18.414], [3.884, 0.859, 20.589], [5.64, 7.522, 21.062], [9.143, 7.247, 19.036], [3.889, -0.395, 22.171], [3.892, 8.638, 20.777], [9.156, 2.067, 19.049], [7.378, 1.185, 18.457], [0.387, 3.385, 20.779], [1.557, 7.697, 12.994], [0.886, 3.631, 12.813], [9.753, 7.413, 12.206], [8.628, 4.582, 11.959], [8.934, 5.139, 17.467], [1.892, 3.842, 15.232], [3.046, 0.496, 14.1], [5.625, 8.642, 16.358]]}, "run_times": ["melt and quench of 2 cells with the learned potential PET-MAD, 64 runs (152 atoms): 2,760 to 8,044 s each on 4 vCPUs (AMD EPYC).", "r²SCAN relaxation, 127 runs (152 atoms): 263 to 1,882 s each on 16 vCPUs (AMD EPYC, Intel Xeon).", "HSE06 single point, 4 runs (152 atoms): 665 to 1,235 s each on 16 vCPUs (AMD EPYC, Intel Xeon)."]}